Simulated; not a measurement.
{"formula": "YAgSn2S4", "space_group": "P2/m", "property": "surface energy and band edges", "of": {"face": "(1 0 0)", "termination": "half a plane of YSn, with 2 S at 1.57 Å beneath it as cut"}, "method": {"name": "r²SCAN on a slab, with HSE06 for the band edges that are marked so", "program": "dft", "known_error": "In our tests on ten faces, ionisation energies were on average 0.4 eV off in HSE06 and 0.8 in r²SCAN, and up to 1.1 and 1.7 too low (MgO), and seven faces' affinities 0.3 and 0.4 eV off on average, and up to 0.9 and 1.2; the surface energy is untested."}, "notes": ["The cut leaves half of one plane on each side, and a face that ends in a whole plane can have very different values.", "The cut breaks 10.5 Sn–S (2.86 to 2.89 Å) and 10.5 Y–S (2.76 to 2.77 Å) bonds per nm², for the two new faces together.", "The slab is bare and stoichiometric. A learned potential (PET-OMat) chose its cut and starting positions, from which r²SCAN relaxed it, with its middle held. A reconstruction may have been missed.", "The values leave out spin–orbit coupling.", "The remaining notes are on the crystal's structure and ground state.", "r²SCAN puts Cu's and Ag's filled d levels too high, so such a compound's gap is typically 0.6 to 1.1 eV too narrow, and can close."], "caution": "Some of these results are doubtful; see the notes after them.", "values": {"surface_energy_J_per_m2": 0.26, "ionisation_energy_eV": 4.13, "electron_affinity_eV": 3.37, "ionisation_energy_hse06_eV": 4.34, "electron_affinity_hse06_eV": 3.21, "gap_at_face_eV": 0.77, "tensile_surface_stress_averaged_over_directions_N_per_m": -0.6, "outer_atoms_move_out_from_slab_middle_A": {"Sn": 0.45, "Y": -1.83}}, "structure": {"cell": {"a": 6.853, "b": 4.02, "c": 7.111, "beta": 109.16}, "sites": [["Ag", "1a", 0, 0, 0], ["Y", "1e", 0.5, 0.5, 0], ["Sn", "1f", 0, 0.5, 0.5], ["Sn", "1g", 0.5, 0, 0.5], ["S", "2m", 0.2632, 0, 0.7649], ["S", "2n", 0.2519, 0.5, 0.2365]], "relaxed_in": "r²SCAN", "starting_structure": "a calculated one from the Alexandria database", "slab": {"atoms": 48, "thickness_A": 19.4, "surface_cell": {"a": 7.11, "b": 8.04, "gamma": 90.0}}}, "ground_state": {"method": "r²SCAN", "program": "dft", "energy_above_hull_meV_per_atom": 119, "magnetic_order": "none"}, "notes_on_the_results": {"notes": ["Relaxing forms new Y–S bonds of 2.71 Å in place of severed ones.", "It moves Ag atoms by up to 2.3 Å, so the values are of a face that has rearranged, and may no longer end as it was cut.", "The surface energy isn't converged with thickness: a thinner slab gives 0.32 J/m².", "Another cut of this face gives 0.22 J/m²."]}, "run_times": {"this_property": ["The learned potential PET-OMat, first guess at the structure, which DFT may not use (8 atoms): 9 s on 4 vCPUs (AMD EPYC).", "The learned potential PET-OMat, screening and relaxations of candidate slabs, 3 runs (at most 128 atoms): from 68 s (1 face) to 4.8 min (14 faces) on 16 vCPUs (AMD EPYC), summing to 8.1 min.", "r²SCAN relaxation in a fixed cell, 7 runs (cell with vacuum): from 43 s (32 atoms, 12 k-points, 5 steps) to 2.9 min (32 atoms, 12 k-points, 18 steps) on 16 vCPUs (Intel Xeon), summing to 9.3 min.", "r²SCAN single point, 11 runs: from 9 s (16 atoms, 120 k-points) to 96 s (64 atoms, 16 k-points, cell with vacuum) on 16 vCPUs (Intel Xeon), summing to 7.3 min.", "r²SCAN single point, 2 runs (32 atoms, 6 k-points, cell with vacuum): 43 to 44 s each on 4 vCPUs (Intel Xeon).", "r²SCAN single point with band energies, 3 runs (16 k-points, bands at 16 k-points, cell with vacuum): from 87 s to 1.9 min (both of those: 48 atoms) on 16 vCPUs (Intel Xeon), summing to 5.1 min.", "r²SCAN single point with band energies, 2 runs (8 atoms, bands at 1 k-point): 10 s (80 k-points) and 12 s (96 k-points) on 4 vCPUs (Intel Xeon).", "HSE06 single point with band energies (8 atoms, 80 k-points, bands at 4 k-points): 21 s on 16 vCPUs (Intel Xeon).", "HSE06 single point, 4 runs: from 12 s (8 atoms, 80 k-points) to 2.3 min (32 atoms, 6 k-points, cell with vacuum) on 16 vCPUs, summing to 6.1 min.", "Together these used 9.8 vCPU-hours.", "These runs were for 4 cuts of its faces together."]}}